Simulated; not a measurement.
{"formula": "FeCo5", "space_group": "C2/m", "property": "plasma frequency and Fermi velocity", "method": {"name": "r²SCAN", "program": "The DFT code and BoltzTraP2 26.3.1", "known_error": "In our tests on 28 metals, its plasma frequencies missed the measured ones by 13% in the median and were mostly too high, most of all in the magnets Fe and FeSn, at 1.7 and 2.6 times the measured."}, "notes": ["BoltzTraP2 interpolated the bands from 6280 irreducible k-points. The sums over the Fermi surface are at 300 K, without spin–orbit coupling. The plasma frequency is Drude's, unscreened. All electrons are taken to have one mean free path λ, which isn't calculated. Correlations that make electrons heavier are left out.", "These are the figures of the magnetic order that is given, and can change much with that order.", "The remaining notes are on the crystal's structure and ground state.", "r²SCAN puts the magnetic metals Cr, Fe and Co too low in energy beside many of their compounds, so one that has been made can seem unstable, most of all where that element is among its competing phases.", "r²SCAN can give a metal moments that are too large, or that the real one lacks, and can choose the wrong order."], "caution": "The crystal's structure or ground state is in some doubt; see the notes after the results.", "values": {"plasma_frequency_eV": 6.99, "rms_fermi_velocity_1e5_m_per_s": 5.46, "resistivity_times_mean_free_path_1e-16_ohm_m2": 7.18, "lowest_plasma_frequency_eV": 6.77, "highest_plasma_frequency_eV": 7.13, "resistivity_times_mean_free_path_along_best_axis_1e-16_ohm_m2": 6.72, "resistivity_times_mean_free_path_along_worst_axis_1e-16_ohm_m2": 8.2, "spin_polarisation_of_current_percent": 58}, "structure": {"cell": {"a": 4.32, "b": 7.504, "c": 4.314, "beta": 109.56}, "sites": [["Fe", "2a", 0, 0, 0], ["Co", "2d", 0, 0.5, 0.5], ["Co", "4g", 0, 0.3337, 0], ["Co", "4h", 0, 0.169, 0.5]], "relaxed_in": "r²SCAN", "starting_structure": "a calculated one from the Alexandria database"}, "ground_state": {"method": "r²SCAN", "program": "dft", "energy_above_hull_meV_per_atom": 71, "magnetic_order": "ferromagnetic"}, "notes_on_the_results": {"notes": ["The plasma frequency is 7.13 eV along b, 7.07 at 12° from a and 6.77 at 12° from the normal to the ab plane, with a root mean square of 6.99.", "The resistivity times λ is 6.72 × 10⁻¹⁶ Ω m² along b, 6.80 at 12° from a and 8.20 at 12° from the normal to the ab plane, with a harmonic mean of 7.18.", "The mean plasma frequency is 6.21 eV for the majority spin and 3.21 eV for the minority spin, which add in squares. In these sums the two spins have 0.13 and 0.56 states per eV and atom, with root-mean-square velocities of 11.3 and 2.78 × 10⁵ m/s. With one relaxation time, the current's spin polarisation is 58%, in favour of the majority spin.", "The remaining notes are on the crystal's structure and ground state.", "Another structure of this formula, one from Alexandria in space group Cmmm, lies 12 meV per atom below the crystal."]}, "run_times": {"this_property": ["r²SCAN single point with band energies, 22 runs (6 atoms, 1,440 k-points, spin-polarised): from 20 s (bands at 366 k-points) to 33 s (bands at 571 k-points) on 16 vCPUs (AMD EPYC), summing to 9.5 min.", "BoltzTraP2, band interpolation and Boltzmann transport, 3 runs (6 atoms): from 23 s (12 bands, 366 irreducible k-points) to 46 s (13 bands, 2,431 irreducible k-points) on 4 vCPUs (AMD EPYC), summing to 96 s.", "BoltzTraP2, band interpolation and Boltzmann transport (6 atoms, 13 bands, 6,280 irreducible k-points): 2.6 min on 32 vCPUs (AMD EPYC).", "Together these used 4.0 vCPU-hours."]}}